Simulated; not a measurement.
{"formula": "MgCd3Te4", "space_group": "I-42m", "property": "piezoelectric response", "method": {"name": "r²SCAN+rVV10, from the Berry phases and stresses of strained cells, the Born charges and the vibrations at Γ, at 0 K, with the response to a field in r²SCAN", "program": "dft", "known_error": "In our tests of r²SCAN on three crystals like wurtzite, d₃₃ was 2 to 20% from the measured one, and a soft crystal's coefficients, or those whose electrons' and atoms' parts largely cancel, can be much further off."}, "notes": ["The coefficients are the independent ones of one domain, in Voigt's notation, with x along a and y in the plane of a and b. e is for a held strain, and d for a free crystal.", "The values leave out spin–orbit coupling.", "The remaining notes are on the crystal's structure and ground state.", "The gap in r²SCAN+rVV10 is typically 20 to 30% too narrow, by our tests.", "With spin–orbit coupling a gap in r²SCAN+rVV10 is usually too narrow, so it needn't be nearer the real one than the gap without."], "caution": "Some of these results are doubtful; see the notes after them.", "values": {"largest_longitudinal_e_C_per_m2": 0.12, "largest_longitudinal_d_pC_per_N": 3.3, "largest_shear_d_pC_per_N": 5.7, "size_of_hydrostatic_d_pC_per_N": 0.0, "largest_longitudinal_g_mV_m_per_N": 38.7, "largest_thickness_coupling_k2_percent": 0.3, "largest_shear_thickness_coupling_k2_percent": 0.7, "largest_clamped_film_e31f_C_per_m2": 0.12, "largest_harvesting_figure_GPa": 0.2, "e_C_per_m2": {"e14": 0.11, "e36": 0.11}, "d_pC_per_N": {"d14": 5.7, "d36": 5.7}, "elastic_constants_GPa": {"C11": 52.1, "C12": 36.5, "C13": 36.4, "C33": 52.1, "C44": 19.0, "C66": 19.1}}, "structure": {"cell": {"a": 6.497, "c": 12.993}, "sites": [["Mg", "2a", 0, 0, 0], ["Cd", "2b", 0, 0, 0.5], ["Cd", "4d", 0, 0.5, 0.25], ["Te", "8i", 0.2472, 0.2472, 0.1237]], "relaxed_in": "r²SCAN+rVV10", "starting_structure": "a calculated one from the Alexandria database"}, "ground_state": {"method": "r²SCAN+rVV10", "program": "dft", "energy_above_hull_meV_per_atom": 2, "magnetic_order": "none"}, "notes_on_the_results": {"notes": ["The longitudinal e is largest in size along (x, y, z) = (0.58, 0.58, 0.58), at +0.12 C/m². Of that, −0.64 comes from the electrons with the atoms held, and +0.76 from the atoms' shifts.", "A plate's most nearly longitudinal thickness vibration has a coupling k² of up to 0.3%, with the plate's normal along (x, y, z) = (0.58, 0.58, 0.58). Along it, the static permittivity with the cell held is 9.5, and the stiffness against stretching is 67 GPa. A shear thickness vibration's k² is up to 0.7%, with the normal along the lattice's [110]. Its motion is along (x, y, z) = (0.00, 0.00, 1.00), with an e of 0.11 C/m² in size and a stiffness at zero field of 19.0 GPa. The static permittivity along that normal is 9.5.", "In a film that its substrate holds in the plane, the transverse coefficient e₃₁,f, which is the charge on its faces for a stretch in the plane, is up to 0.12 C/m² in size, with the film's normal along (x, y, z) = (0.57, 0.57, 0.58). With that normal, e₃₁,f is −0.12 C/m² for any stretch in the plane. Of the −0.12, +0.60 comes from the electrons with the atoms held, and −0.72 from the atoms' shifts. The harvesting figure e₃₁,f²/ε is up to 0.2 GPa, with the normal along (x, y, z) = (0.57, 0.57, 0.58), where the film's relative permittivity is 9.5.", "In size, the largest longitudinal d is 3.3 pC/N, along (x, y, z) = (0.58, 0.58, 0.58). The largest voltage coefficient g of a plate with electrodes on its faces, which is d over the free crystal's permittivity, both along its normal, is 38.7 mV m/N, along (x, y, z) = (0.58, 0.58, 0.58). The largest shear coefficient of any cut is 5.7 pC/N in size, with the field along c, and the shear in the plane normal to the field. The crystal isn't polar, so an equal pressure on all sides gives no polarisation.", "The electrons' and the atoms' parts largely cancel, so e and the figures that follow from it are rough."]}, "run_times": {"this_property": ["r²SCAN+rVV10 finite-difference Γ-point phonons with their ground state (8 atoms, 75 k-points): 50 s on 16 vCPUs (AMD EPYC).", "r²SCAN DFPT permittivity and Born charges with their ground state (8 atoms, 75 k-points, 7×7×7 k-mesh for the density and further k-points of its own for the field's response): 45 s on 16 vCPUs (AMD EPYC).", "r²SCAN+rVV10 single point with Berry-phase polarisation, 5 runs (8 atoms, 5×5×5 k-mesh): 54 s to 1.7 min each on 4 vCPUs (AMD EPYC), summing to 6.3 min.", "Together these used 51 vCPU-minutes."]}}